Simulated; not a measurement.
{"formula": "Ca3MnN3", "space_group": "P6_3/m", "property": "altermagnetism and spin splitting", "method": {"name": "r²SCAN", "program": "dft", "known_error": "Its classing of a given order agreed with a second analysis for all 137 antiferromagnets in our tests, so it is as sure as the calculated order and structure."}, "notes": ["In the calculated order, spins are opposed in all of the Mn–Mn pairs at 4.83 Å and in none at 5.00 Å. The real crystal's pattern can be another.", "The remaining notes are on the crystal's structure and ground state.", "r²SCAN can choose the wrong magnetic order, or give one to a crystal that really has none."], "caution": "The crystal's structure or ground state is in some doubt; see the notes after the results.", "structure": {"cell": {"a": 7.161, "c": 5.005}, "sites": [["Ca", "6h", 0.3665, 0.0947, 0.25], ["Mn", "2c", "1/3", "2/3", 0.25], ["N", "6h", 0.1118, 0.7116, 0.25]], "relaxed_in": "r²SCAN", "starting_structure": "a calculated one from the Open Quantum Materials Database"}, "values": {"is_altermagnet": false, "largest_spin_moment_within_a_sphere_μB": 1.56}, "ground_state": {"method": "r²SCAN", "program": "dft", "energy_above_hull_meV_per_atom": 24, "magnetic_order": "antiferromagnetic"}, "notes_on_the_results": {"notes": ["It isn't an altermagnet, since an inversion takes one spin's atoms to the other's, which makes the two spins' bands the same at every k-point. None of the orders that were searched is one.", "The remaining notes are on the crystal's structure and ground state.", "The crystal lies 24 meV per atom above another structure of this formula, one from the Materials Project in space group Cmcm.", "Calculated moments can open a gap as narrow as this crystal's in one that is really a metal, as r²SCAN's do in TaSe₂, though a real gap may also be wider."]}}